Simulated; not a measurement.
{"formula": "PuGe2", "space_group": "I4_1/amd", "property": "altermagnetism and spin splitting", "method": {"name": "r²SCAN", "program": "dft", "known_error": "Its classing of a given order agreed with a second analysis for all 137 antiferromagnets in our tests, so it is as sure as the calculated order and structure."}, "notes": ["These values belong to the calculated collinear order, which may well not be the real one, and another order would have others.", "The values leave out spin–orbit coupling.", "The remaining notes are on the crystal's structure and ground state.", "A real form can lie above another if it is made at high pressure or temperature. DFT can also misrank two forms, as r²SCAN puts rutile above anatase, and hcp Co above bcc.", "A partly filled 5f shell has several states in r²SCAN, and a calculation can end in one that is up to 0.1 eV per atom above the lowest, with another gap and another ranking of the magnetic orders. In our tests, r²SCAN's volumes for metals with moments on plutonium ran from 6% too small to 10% too large.", "The moments on plutonium are the spins alone, without the orbital moment, which opposes the spin and is usually as large or larger. The real moments on plutonium, and their order, may be quite different, and in many such metals they vanish. With five 5f electrons plutonium's real moment is about 1 μB at most, and with six it is zero, so a larger spin here doesn't mean a larger real moment.", "DFT can miss strong correlation in the 5f bands of plutonium, so the real states at the Fermi level may be quite different.", "r²SCAN can give a metal moments that are too large, or that the real one lacks, and can choose the wrong order."], "caution": "The crystal's structure or ground state is in some doubt; see the notes after the results.", "structure": {"origin_choice": 2, "cell": {"a": 4.047, "c": 16.014}, "sites": [["Pu", "4a", 0, 0.75, 0.125], ["Ge", "8e", 0, 0.25, 0.2944]], "relaxed_in": "r²SCAN", "starting_structure": "a calculated one from the Materials Project"}, "values": {"is_altermagnet": false, "largest_spin_moment_within_a_sphere_μB": 5.08}, "ground_state": {"method": "r²SCAN", "program": "dft", "energy_above_hull_meV_per_atom": 60, "magnetic_order": "antiferromagnetic"}, "notes_on_the_results": {"notes": ["In the calculated order, spins are opposed in all of the Pu–Pu pairs at 4.05 Å and in half at 4.49 Å. The real crystal's pattern can be another.", "It isn't an altermagnet, since a translation takes one spin's atoms to the other's, which makes the two spins' bands the same at every k-point. None of the orders that were searched is one.", "The remaining notes are on the crystal's structure and ground state.", "Another structure of this formula, one built by analogy with a form of UGe₂, in space group Cmmm, lies 7 meV per atom below the crystal.", "In its magnetic order, a distortion strains the crystal by up to 0.7% and shifts atoms by up to 0.04 Å, which is averaged out in the structure that is given.", "Spin–orbit coupling takes the ground state's density of states at the Fermi level from 0.62 to 0.87 per eV per atom. So large a change may come from a sharp peak, and is then unreliable."]}}